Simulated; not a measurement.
{"formula": "Ba2PtGaAl2", "space_group": "P4mm", "property": "orbital make-up of the electronic states", "method": {"name": "r²SCAN, with Löwdin's projections of the states", "program": "our DFT code", "known_error": "In our tests on 61 crystals, our DFT code and VASP agreed within 0.05 eV on a centre and 1 point on a share nine times in ten, but another choice of orbitals often changes a share by 10 to 60% of itself, and typically moves a centre by 0.1 eV, or by 0.3 for an early metal's d and 0.7 for a metal's p."}, "notes": ["Our DFT code projects the states on free atoms' orbitals, made orthogonal by Löwdin's method, and our own script averages over energy, so counts and shares are approximate.", "A shell's centre is the mean energy of the middle 80% of its filled states, over all its element's atoms, and its marks are the means around their 10% and 90% points. Its count includes its share of the bonds, so a formally empty shell has one too.", "Energies are from the Fermi level, and states are counted down to −12 eV, or −17 for Ba 5p, Ga 4s, Ga 4p and Al 3p. A shell may have gaps between its marks, so its centre is a mean and needn't be a level. Weight in a distant band can pull a mark far out, and the centre too.", "Densities of states are of both spins, and are converged to about 5%, except beside narrow peaks and in dips. Those at the Fermi level are averaged over about 0.1 eV, so beside a steep edge they take in its tail.", "The rest of the states lies in shells that aren't named, such as most elements' outer s, or in no orbital, as between the atoms. Most metals' empty p shells aren't projected on, so their neighbours' counts and shares take in part of that weight.", "The empty d shell of Ba is projected on for the shares, and not for the counts.", "The d shell of Ba is wide enough to take in part of the neighbours' states, so its weight at the Fermi level can be too high.", "These states are calculated without spin–orbit coupling, which would split Ba 5p and Pt 5d."], "values": {"filled_shells": {"Ba 5p": {"electrons_per_atom": 5.9, "centre_eV": -14.02, "lower_mark_eV": -14.2, "upper_mark_eV": -13.6}, "Pt 5d": {"electrons_per_atom": 9.2, "centre_eV": -3.54, "lower_mark_eV": -4.6, "upper_mark_eV": -2.1}, "Ga 4s": {"electrons_per_atom": 1.3, "centre_eV": -5.83, "lower_mark_eV": -8.4, "upper_mark_eV": -2.6}, "Ga 4p": {"electrons_per_atom": 2.9, "centre_eV": -1.99, "lower_mark_eV": -7.0, "upper_mark_eV": -0.5}, "Al 3p": {"electrons_per_atom": 2.2, "centre_eV": -3.33, "lower_mark_eV": -8.1, "upper_mark_eV": -0.5}}, "states_at_the_fermi_level_per_eV_per_atom": 0.41, "mean_states_per_eV_per_atom_in_ranges_from_the_fermi_level": {"−1.5 to 0 eV": 0.54, "−0.3 to 0 eV": 0.43, "0 to 0.3 eV": 0.44, "0 to 1.5 eV": 0.68}, "shares_at_the_fermi_level_percent": {"Ba 5d": 43, "Al 3p": 22, "Ga 4p": 9, "Pt 5d": 6, "Ga 4s": 1, "the rest": 20}, "states_at_the_fermi_level_per_eV_per_atom_of_its_element": {"Ba 5d": 0.52, "Pt 5d": 0.14, "Ga 4s": 0.014, "Ga 4p": 0.22, "Al 3p": 0.27}}, "structure": {"cell": {"a": 4.409, "c": 8.541}, "sites": [["Ba", "1a", 0, 0, 0], ["Ba", "1b", 0.5, 0.5, 0.3629], ["Pt", "1a", 0, 0, 0.5348], ["Ga", "1b", 0.5, 0.5, 0.8625], ["Al", "2c", 0.5, 0, 0.6778]], "relaxed_in": "r²SCAN", "starting_structure": "a calculated one from the Open Quantum Materials Database"}, "ground_state": {"method": "r²SCAN", "program": "our DFT code", "energy_above_hull_meV_per_atom": 65, "magnetic_order": "none"}, "notes_on_the_results": {"notes": ["Within 1.5 eV of the Fermi level the density of states, per eV and atom and averaged over about 0.1 eV, is highest (1.34) at +1.15 eV. It stays above half of that from +0.93 to +1.38 eV. Within 1.5 eV of the Fermi level it is lowest (0.39) at −1.20 eV."]}, "run_times": {"this_property": ["Our DFT code, r²SCAN single point with density of states, 2 runs (6 atoms, 256 k-points, 1,800-point k-mesh for the density of states): 49 to 54 s each on 4 vCPUs (AMD EPYC).", "Of these, the runs added for the analysis of the shells (methods run: r²SCAN) used 3.3 vCPU-minutes.", "Of these, the runs added for the analysis of the Fermi level (methods run: r²SCAN) used 3.6 vCPU-minutes.", "A calculation may also rest on runs that weren't added for it."]}}